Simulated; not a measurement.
{"formula": "RbCr5Te8", "space_group": "C2/m", "property": "orbital make-up of the electronic states", "method": {"name": "r²SCAN+rVV10, with Löwdin's projections of the states", "program": "our DFT code", "known_error": "In our tests on 61 crystals, our DFT code and VASP agreed within 0.05 eV on a centre and 1 point on a share nine times in ten, but another choice of orbitals often changes a share by 10 to 60% of itself, and typically moves a centre by 0.1 eV, or by 0.3 for an early metal's d and 0.7 for a metal's p."}, "notes": ["Our DFT code projects the states on free atoms' orbitals, made orthogonal by Löwdin's method, and our own script averages over energy, so counts and shares are approximate.", "A shell's centre is the mean energy of the middle 80% of its filled states, over all its element's atoms, and its marks are the means around their 10% and 90% points. Its count includes its share of the bonds, so a formally empty shell has one too.", "Energies are from the Fermi level, and states are counted down to −17 eV. A shell may have gaps between its marks, so its centre is a mean and needn't be a level. Weight in a distant band can pull a mark far out, and the centre too.", "Densities of states are of both spins, and are converged to about 5%, except beside narrow peaks and in dips. Those at the Fermi level are averaged over about 0.1 eV, so beside a steep edge they take in its tail.", "The empty d shell of Rb isn't projected on, though those of Ca, Sr and Ba are. So the other atoms' figures take in part of that weight, and can read up to about a fifth higher than they would beside one of those three.", "The rest of the states lies in shells that aren't named, such as most elements' outer s, or in no orbital, as between the atoms. Most metals' empty p shells aren't projected on, so their neighbours' counts and shares take in part of that weight.", "These states are calculated without spin–orbit coupling, which would split Rb 4p and Te 5p.", "The remaining notes are on the crystal's structure and ground state.", "r²SCAN+rVV10 can give a metal moments that are too large, or that the real one lacks, and can choose the wrong order.", "r²SCAN's large moments on Cr made several metals' volumes over 5% too large in our tests."], "structure": {"cell": {"a": 20.415, "b": 3.988, "c": 9.645, "beta": 104.51}, "sites": [["Rb", "2a", 0, 0, 0], ["Cr", "2d", 0, 0.5, 0.5], ["Cr", "4i", 0.1588, 0, 0.4822], ["Cr", "4i", 0.2042, 0, 0.8319], ["Te", "4i", 0.0735, 0, 0.6587], ["Te", "4i", 0.2612, 0, 0.3427], ["Te", "4i", 0.3302, 0, 0.0077], ["Te", "4i", 0.413, 0, 0.6745]], "relaxed_in": "r²SCAN+rVV10", "starting_structure": "a calculated one from the Materials Project"}, "values": {"filled_shells": {"Rb 4p": {"electrons_per_atom": 6.0, "centre_eV": -12.18, "lower_mark_eV": -12.4, "upper_mark_eV": -11.9}, "Cr 3d": {"electrons_per_atom": 4.9, "centre_eV": -2.38, "lower_mark_eV": -4.3, "upper_mark_eV": -1.3}, "Te 5s": {"electrons_per_atom": 1.8, "centre_eV": -11.35, "lower_mark_eV": -12.3, "upper_mark_eV": -9.0}, "Te 5p": {"electrons_per_atom": 4.5, "centre_eV": -2.96, "lower_mark_eV": -4.9, "upper_mark_eV": -1.1}}, "states_at_the_fermi_level_per_eV_per_atom": 0.23, "mean_states_per_eV_per_atom_in_ranges_from_the_fermi_level": {"−1.5 to 0 eV": 0.47, "−0.3 to 0 eV": 0.18, "0 to 0.3 eV": 0.24, "0 to 1.5 eV": 0.39}, "shares_at_the_fermi_level_percent": {"Te 5p": 56, "Cr 3d": 37, "Te 5s": 3, "the rest": 4}, "states_at_the_fermi_level_per_eV_per_atom_of_its_element": {"Cr 3d": 0.24, "Te 5s": 0.013, "Te 5p": 0.23}}, "ground_state": {"method": "r²SCAN+rVV10", "program": "our DFT code", "energy_above_hull_meV_per_atom": 0, "magnetic_order": "ferromagnetic"}, "notes_on_the_results": {"notes": ["Within 1.5 eV of the Fermi level the density of states, per eV and atom and averaged over about 0.1 eV, is highest (1.16) at the lower end of that range. Within 1.5 eV of the Fermi level it is lowest (0.17) at −0.20 eV."]}, "run_times": {"this_property": ["Our DFT code, r²SCAN+rVV10 single point with density of states (14 atoms, 324 k-points, 2,023-point k-mesh for the density of states, spin-polarised): 6.3 min on 16 vCPUs (AMD EPYC)."]}}